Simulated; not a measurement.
{"formula": "Y3In3TiTe8", "space_group": "R-3m", "property": "phonon spectrum", "method": {"name": "harmonic phonons by finite displacements in r²SCAN+rVV10", "program": "The DFT code for the forces and phonopy 4.13 for the interpolation, with our own scripts for the force constants and sums", "known_error": "In our tests on crystals that r²SCAN makes magnetic metals, the highest optical frequency at Γ, without any longitudinal shift, was typically 4% from the measured one and at worst 19% (12 crystals), but it gave a stable ferromagnet (hcp Co) a large imaginary mode in two programs."}, "notes": ["The force constants are from frozen waves at 8 distinct wavevectors, on a superlattice that is at least 17 Å across. The softest waves were calculated again with more k-points.", "In its magnetic state the force constants repeat in a cell 2 times the primitive one, in which modes are counted.", "The electrons are smeared by 0.15 eV, which weakens any anomaly that comes from the Fermi surface.", "The modes are counted in a larger cell than the crystal's primitive one, and each wave holds several of the crystal's own. So Γ, the zone's boundary and a wave that doubles the cell are here the larger cell's, and no frequency counts as the crystal's value at one of those.", "The sums over the modes are given whether or not the crystal survives to each temperature, and leave out anharmonicity, thermal expansion, the electrons' part and the spins' part.", "The k-points can move a metal's low modes far: in our tests a denser mesh raised one by half in one metal, and made a large imaginary one real in another.", "The spectrum is that of this magnetic state, and weak moments that the real metal lacks could hide an instability.", "An instability that the Fermi surface causes between the calculated wavevectors could be missed, as could a weak one to a uniform strain.", "The Debye temperature is that of a Debye spectrum with the same mean frequency, and can lie far from the usual one, which rests on the sound waves.", "Wavevectors q are in the reciprocal axes of the conventional cell.", "The values leave out spin–orbit coupling.", "The remaining notes are on the crystal's structure and ground state.", "r²SCAN+rVV10 can give a metal moments that are too large, or that the real one lacks, and can choose the wrong order."], "caution": "The crystal's structure or ground state is in some doubt; see the notes after the results.", "structure": {"cell": {"a": 8.545, "c": 23.567}, "sites": [["Y", "9d", 0.5, 0, 0.5], ["In", "9e", 0.5, 0, 0], ["Ti", "3b", 0, 0, 0.5], ["Te", "6c", 0, 0, 0.2431], ["Te", "18h", 0.1556, 0.8444, 0.5722]], "relaxed_in": "r²SCAN+rVV10", "starting_structure": "a calculated one from the Alexandria database"}, "values": {"has_imaginary_modes": false, "highest_frequency_cm-1": 222, "dispersion_in_the_larger_cell_cm-1": {"(ζ, 0, 0)": {"ζ = 0": [0, 0, 0, 25, 33, 35, 36, 37, 42, 43, 46, 50, 51, 52, 52, 52, 53, 54, 54, 54, 56, 60, 63, 67, 72, 72, 73, 73, 73, 74, 78, 78, 81, 82, 84, 85, 85, 85, 86, 89, 91, 92, 96, 96, 97, 100, 101, 101, 101, 101, 104, 104, 105, 105, 107, 107, 108, 110, 111, 112, 120, 120, 121, 122, 123, 124, 132, 133, 133, 134, 138, 138, 139, 142, 144, 150, 151, 151, 151, 154, 164, 164, 175, 181, 183, 184, 185, 187, 204, 212], "ζ = 3/4*": [28, 31, 38, 41, 42, 43, 44, 50, 51, 51, 52, 53, 53, 55, 56, 56, 58, 59, 60, 61, 63, 63, 63, 64, 67, 68, 69, 70, 70, 72, 73, 74, 75, 76, 79, 81, 82, 84, 84, 87, 88, 89, 89, 89, 91, 94, 95, 99, 102, 102, 104, 104, 105, 105, 106, 106, 107, 109, 109, 110, 120, 122, 122, 123, 124, 127, 135, 135, 136, 139, 140, 142, 143, 144, 151, 151, 152, 153, 156, 156, 161, 165, 174, 180, 182, 184, 187, 189, 201, 213], "ζ = 3/2": [25, 25, 33, 34, 35, 35, 37, 37, 45, 46, 51, 51, 52, 52, 53, 53, 53, 54, 56, 56, 60, 61, 63, 64, 67, 67, 73, 74, 75, 75, 76, 82, 82, 83, 85, 85, 85, 85, 85, 86, 86, 89, 90, 91, 92, 100, 101, 101, 102, 103, 104, 104, 104, 105, 105, 106, 106, 108, 108, 109, 120, 120, 122, 122, 123, 123, 137, 137, 138, 138, 140, 142, 150, 150, 151, 151, 154, 154, 162, 164, 164, 165, 175, 176, 181, 181, 184, 187, 202, 205]}, "(ζ, ζ, 0)": {"ζ = 0": [0, 0, 0, 25, 33, 35, 36, 37, 42, 43, 46, 50, 51, 52, 52, 52, 53, 54, 54, 54, 56, 60, 63, 67, 72, 72, 73, 73, 73, 74, 78, 78, 81, 82, 84, 85, 85, 85, 86, 89, 91, 92, 96, 96, 97, 100, 101, 101, 101, 101, 104, 104, 105, 105, 107, 107, 108, 110, 111, 112, 120, 120, 121, 122, 123, 124, 132, 133, 133, 134, 138, 138, 139, 142, 144, 150, 151, 151, 151, 154, 164, 164, 175, 181, 183, 184, 185, 187, 204, 212], "ζ = 1/3*": [28, 36, 37, 38, 40, 43, 45, 48, 48, 50, 52, 52, 53, 54, 55, 55, 56, 58, 59, 60, 60, 61, 64, 65, 66, 67, 69, 70, 72, 74, 75, 76, 76, 78, 80, 81, 83, 85, 86, 87, 88, 88, 89, 90, 91, 92, 96, 100, 102, 103, 104, 104, 104, 105, 106, 106, 107, 108, 109, 110, 121, 122, 122, 123, 123, 126, 135, 136, 137, 140, 141, 141, 145, 147, 151, 151, 153, 157, 157, 157, 162, 170, 170, 180, 182, 183, 186, 189, 200, 211], "ζ = 1/2": [25, 25, 33, 34, 35, 35, 37, 37, 45, 46, 51, 51, 52, 52, 53, 53, 53, 54, 56, 56, 60, 61, 63, 64, 67, 67, 73, 74, 75, 75, 76, 82, 82, 83, 85, 85, 85, 85, 85, 86, 86, 89, 90, 91, 92, 100, 101, 101, 102, 103, 104, 104, 104, 105, 105, 106, 106, 108, 108, 109, 120, 120, 122, 122, 123, 123, 137, 137, 138, 138, 140, 142, 150, 150, 151, 151, 154, 154, 162, 164, 164, 165, 175, 176, 181, 181, 184, 187, 202, 205]}, "(0, 0, ζ)": {"ζ = 0": [0, 0, 0, 25, 33, 35, 36, 37, 42, 43, 46, 50, 51, 52, 52, 52, 53, 54, 54, 54, 56, 60, 63, 67, 72, 72, 73, 73, 73, 74, 78, 78, 81, 82, 84, 85, 85, 85, 86, 89, 91, 92, 96, 96, 97, 100, 101, 101, 101, 101, 104, 104, 105, 105, 107, 107, 108, 110, 111, 112, 120, 120, 121, 122, 123, 124, 132, 133, 133, 134, 138, 138, 139, 142, 144, 150, 151, 151, 151, 154, 164, 164, 175, 181, 183, 184, 185, 187, 204, 212], "ζ = 3/4*": [22, 23, 29, 38, 39, 40, 40, 41, 49, 50, 51, 53, 53, 53, 54, 55, 56, 56, 57, 58, 59, 61, 64, 68, 70, 71, 71, 72, 72, 74, 74, 75, 79, 79, 81, 81, 83, 84, 84, 86, 87, 90, 94, 94, 95, 97, 100, 100, 100, 101, 101, 103, 103, 105, 106, 106, 107, 108, 109, 110, 120, 121, 123, 124, 124, 128, 133, 133, 134, 134, 138, 138, 139, 142, 144, 151, 151, 151, 152, 154, 163, 165, 175, 180, 184, 185, 189, 190, 203, 217], "ζ = 3/2": [34, 34, 40, 43, 44, 45, 48, 50, 50, 51, 53, 54, 56, 58, 59, 59, 59, 61, 63, 64, 64, 64, 66, 66, 67, 67, 67, 68, 69, 73, 73, 74, 75, 76, 77, 80, 80, 81, 82, 83, 86, 89, 89, 89, 90, 92, 97, 98, 98, 99, 100, 101, 102, 102, 105, 107, 108, 109, 110, 111, 120, 120, 125, 127, 127, 132, 132, 133, 134, 134, 137, 138, 139, 141, 144, 151, 151, 152, 153, 154, 164, 165, 176, 179, 180, 186, 193, 194, 204, 222]}}, "density_of_states": {"bin_width_cm-1": 20, "percent_of_modes": [0, 5, 17, 16, 15, 15, 12, 10, 4, 5, 2, 0]}, "mean_frequency_cm-1": 100, "mean_frequency_by_element_cm-1": {"Y": 130, "In": 65, "Ti": 165, "Te": 95}, "debye_temperature_of_the_mean_frequency_K": 193, "widest_gap_cm-1": 7, "branch_groups": [{"branches": 60, "range_cm-1": [0, 112], "kinetic_energy_percent": {"Te": 61, "In": 29}}, {"branches": 30, "range_cm-1": [119, 222], "kinetic_energy_percent": {"Y": 43, "Te": 38, "Ti": 17}}], "zero_point_energy_meV_per_atom": 18.7, "vibrational_free_energy_meV_per_atom": {"50 K": 17, "100 K": 9, "200 K": -21, "298 K": -63, "600 K": -237, "1000 K": -527}, "vibrational_entropy_J_per_K_mol_atoms": {"50 K": 8.7, "100 K": 20.8, "200 K": 36.3, "298 K": 46.0, "600 K": 63.2, "1000 K": 75.9}, "isochoric_heat_capacity_J_per_K_mol_atoms": {"50 K": 13.6, "100 K": 20.7, "200 K": 23.7, "298 K": 24.4, "600 K": 24.8, "1000 K": 24.9}, "isochoric_specific_heat_at_298_K_J_per_g_K": 0.218, "mean_on_site_force_constant_N_per_m": {"Y": 99, "In": 31, "Ti": 83, "Te": 76}, "rms_displacement_along_one_axis_at_298_K_Å": {"Y": 0.105, "In": 0.143, "Ti": 0.113, "Te": 0.107}, "rms_displacement_along_one_axis_at_0_K_Å": {"Y": 0.043, "In": 0.05, "Ti": 0.051, "Te": 0.041}, "rms_displacement_by_axis_at_298_K_Å": {"Y": {"c": 0.114, "perpendicular to c": 0.101}, "In": {"c": 0.134, "perpendicular to c": 0.147}, "Ti": {"c": 0.109, "perpendicular to c": 0.115}, "Te": {"c": 0.11, "perpendicular to c": 0.106}}}, "ground_state": {"method": "r²SCAN+rVV10", "program": "dft", "energy_above_hull_meV_per_atom": 60, "magnetic_order": "ferromagnetic", "kind_of_order_is_decided_in_this_method": false}, "notes_on_the_results": {"notes": ["At Γ the optical modes are at 25, 33, 35, 36, 37, 42, 43, 46, 50, 51, 52, 52, 52, 53, 54, 54, 54, 56, 60, 63, 67, 72, 72, 73, 73, 73, 74, 78, 78, 81, 82, 84, 85, 85, 85, 86, 89, 91, 92, 96, 96, 97, 100, 101, 101 (×2), 101, 104, 104, 105, 105, 107, 107, 108, 110, 111, 112, 120, 120, 121, 122, 123, 124, 132, 133, 133, 134, 138, 138, 139, 142, 144, 150, 151, 151, 151, 154, 164, 164, 175, 181, 183, 184, 185, 187, 204 and 212 cm⁻¹.", "On the zone's boundary, where a wave doubles the cell, the lowest mode at each point is 20 cm⁻¹ at q = (0, 1/4, 1/2), 25 cm⁻¹ at q = (0, 1/2, 1), 28 cm⁻¹ at q = (1/4, 0, 1), 29 cm⁻¹ at q = (1/4, 1/4, 0), 30 cm⁻¹ at q = (1/4, 1/4, 3/2), 34 cm⁻¹ at q = (0, 0, 3/2) and 43 cm⁻¹ at q = (1/2, 0, 1/2). The softest has 58% of its kinetic energy on Te, 23% on In and 16% on Y.", "The forces are those of its calculated ferromagnetic order at 0 K.", "The dispersion's lines are in the reciprocal axes of the conventional cell, and run from Γ up to the wave that doubles the cell in which modes are counted, so each point also has the modes that are folded onto it. A point with * is interpolated, which is least sure for the lowest branches, and can make a real mode imaginary. The moments make some equivalent directions unlike. Each line is only one of those, and its indices don't say which.", "The remaining notes are on the crystal's structure and ground state.", "The magnetic order is undecided, since the lowest states are too close to rank with confidence.", "In its magnetic order, a distortion shifts atoms by up to 0.02 Å, which is averaged out in the structure that is given."]}, "run_times": {"this_property": ["r²SCAN+rVV10 single point, 67 runs (spin-polarised): from 1.8 min to 12 min (both of those: 30 atoms, 64 k-points) on 16 vCPUs, summing to 5.2 h.", "r²SCAN+rVV10 single point, 201 runs (60 atoms, spin-polarised): from 3.6 min to 21 min (both of those: 32 k-points) on 32 vCPUs, summing to 24 h.", "phonopy, phonon spectrum and thermal properties from given force constants (30 atoms): 4 s on 4 vCPUs (Intel Xeon).", "phonopy, phonon density of states from given force constants (30 atoms): 2 s on 4 vCPUs (Intel Xeon).", "phonopy, phonon dispersion from given force constants (30 atoms): 2 s on 4 vCPUs (Intel Xeon).", "Together these used 864 vCPU-hours."]}}